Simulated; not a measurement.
{"formula": "Rb3LaPu2Se6", "space_group": "C2/m", "property": "refractive index and optical absorption", "method": {"name": "r²SCAN+rVV10 by independent particles, moved to HSE06's gap, without excitons, local fields, phonons or spin–orbit coupling", "program": "dft", "known_error": "We have no test on magnets, and in our tests on 54 other crystals with direct gaps over 1.2 eV, it missed the refractive index measured below the gap by 3% on average."}, "notes": ["Spin–orbit coupling, which is left out, splits a partly filled f shell, and may change the gap and this spectrum markedly.", "The onsets share the error of HSE06's gap. We have no test on such magnets, and in our tests on four magnetic dioxides of actinides HSE06 missed the measured gap by 0.3 eV on average.", "The remaining notes are on the crystal's structure and ground state.", "A partly filled 5f shell has several states in r²SCAN, and a calculation can end in one that is up to 0.1 eV per atom above the lowest, with another gap and another ranking of the magnetic orders.", "r²SCAN puts the filled 5f levels of plutonium too high and the empty ones too low, so the real gap may be much wider than r²SCAN's.", "r²SCAN+rVV10 can choose the wrong magnetic order, or give one to a crystal that really has none."], "caution": "Some of these results are doubtful; see the notes after them.", "structure": {"cell": {"a": 7.585, "b": 13.046, "c": 8.255, "beta": 107.8}, "sites": [["Rb", "2a", 0, 0, 0], ["Rb", "4g", 0, 0.3349, 0], ["La", "2d", 0, 0.5, 0.5], ["Pu", "4h", 0, 0.1668, 0.5], ["Se", "4i", 0.2272, 0, 0.7005], ["Se", "8j", 0.2368, 0.3299, 0.7014]], "relaxed_in": "r²SCAN+rVV10", "starting_structure": "a calculated one from the Alexandria database"}, "values": {"refractive_index_at_long_wavelengths": 2.18, "electronic_permittivity": 4.75, "refractive_index_at_589_nm": 2.3, "refractive_index_at_589_nm_by_polarisation": {"nearly perpendicular to the ab plane": 2.14, "at 5° from a": 2.36, "along b": 2.39}, "birefringence_at_long_wavelengths": 0.173, "birefringence_at_589_nm": 0.252, "abbe_number": null, "onset_of_direct_absorption_at_1_per_μm_eV": 2.53, "onset_above_band_gap_eV": 0.48, "onset_of_direct_absorption_at_10_per_μm_eV": 3.67, "direct_absorption_at_589_nm_per_μm": 0, "efficiency_of_an_ideal_solar_cell_0.5_μm_thick_by_direct_absorption_percent": 9.3}, "ground_state": {"method": "r²SCAN+rVV10", "program": "dft", "energy_above_hull_meV_per_atom": 0, "magnetic_order": "ferromagnetic", "kind_of_order_is_decided_in_this_method": false}, "notes_on_the_results": {"notes": ["Every transition is moved up by 1.60 eV, which makes the least direct gap 2.29 eV, as in HSE06. The band gap in HSE06 is 2.05 eV, and without phonons nothing is absorbed between the two.", "The transition across r²SCAN+rVV10's least direct gap, at Γ, is forbidden or nearly so: its Kane energy 2|p|²/m is under 0.01 eV. The first transition at that point whose mean Kane energy is 1 eV or more lies 1.70 eV higher.", "Some polarisation reaches 1 per μm at 2.51 eV, and at 3.16 eV all of them do, a spread of 0.65 eV. The first polarisation lies nearly perpendicular to the bc plane and the last at 3° from c, 89° apart. In between, the strongest absorption falls back to 1.6 per μm, at 2.59 eV.", "Up to 9 eV, the mean ε₂, smoothed by 0.1 eV, has peaks of 0.58 at 2.7 eV, 3.0 at 4.2 eV, 5.6 at 6.2 eV and 6.6 at 8.4 eV.", "The mean index rises by 0.1581 from 656 to 486 nm, for an Abbe number of 8.2, which doesn't count, since the crystal absorbs at or near those wavelengths.", "Sunlight (AM1.5G) offers 13.4 mA/cm² above the band gap of 2.05 eV, of which a film 500 nm thick on a mirror, with no reflection at its front, absorbs 5.8 by direct transitions. With only the radiative loss of a perfect absorber with that gap, a film's efficiency would be 9.3%. That is as uncertain as the absorption near the edge.", "The shift exceeds the gap that it corrects, so the strength of the absorption near the edge is uncertain. Where that absorption is strong, the index is uncertain too, even at long wavelengths. In a magnet one shift for all transitions is crude, and those within an ion's own shell, which colour many such crystals, are missing. With Pu, spin–orbit coupling could lower the edge by anything from almost nothing to about 1.2 eV, and no value from this spectrum is corrected for that. If p, d or f levels of Pu form a band edge, spin–orbit coupling mixes them, which can brighten a weak or forbidden transition, though not one that parity forbids, and can shrink the spread between polarisations. r²SCAN+rVV10 misplaces the f levels of La and Pu, so the transitions from or to them are unreliable.", "The remaining notes are on the crystal's structure and ground state.", "The ground state's moments on plutonium are the spins alone, without the orbital moments that spin–orbit coupling brings. The real moments on plutonium, and their order, may be quite different, or they may vanish.", "The magnetic order is undecided, since the lowest states are too close to rank with confidence.", "The gap depends on the order: in r²SCAN+rVV10 and on the same k-points, another state, with opposed spins and no net moment, has a gap that is 0.25 eV wider."]}, "run_times": {"this_property": ["HSE06 single point with band energies, 2 runs (12 atoms, 3×3×3 k-mesh, bands at 6 k-points, spin-polarised): 11 to 19 min each on 16 vCPUs (Intel Xeon).", "PBEsol+U single point, 2 runs (12 atoms, 8 k-points, spin-polarised): 16 to 58 s each on 4 vCPUs (Intel Xeon).", "PBEsol+U search for the lowest filling of the orbitals (12 atoms, 8 k-points, spin-polarised, light settings): 2.6 min on 4 vCPUs (Intel Xeon).", "r²SCAN+rVV10 single point with independent-particle optics, 2 runs (12 atoms, 120 k-points, spin-polarised): 2.8 min (1 k-point for the optics, 56 empty bands) and 11 min (104 empty bands, k·p interpolation between the k-points) on 16 vCPUs (Intel Xeon).", "Together these used 12 vCPU-hours."]}}